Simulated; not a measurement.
{"film": "amorphous Ga–Zn oxide (Ga:Zn = 2:1)", "defect": "one added H", "method": "Plane-wave PAW DFT in VASP 6.6.1, with the potentials In_d, Ga_d_GW, Zn, O and H, at 450 eV, in a periodic amorphous cell of about 72 metal atoms, made self-consistent at the one k-point (¼, ¼, ¼). Each run begins with a rough one in PBEsol, which in a charged cell gives a BRMIX warning, as it starts from neutral atoms. Every run is a single point at a structure that r²SCAN relaxed in our DFT code, in a cell that a learned potential had quenched. A defect's structure is a minimum from a search about one site. It needn't be the lowest there, nor its charge the stable one. The cell has one defect for about 100 O, and a uniform background cancels any charge. Its O are matched to the perfect film's by the least movement, which also names any vacant site, and a distance from the defect is from the nearest of that site and its H. r²SCAN and LAK are meta-GGAs, and HSE06 is a screened hybrid. A quadrupole coupling, as NMR sees it, is C_Q = eQV_zz/h, where V_zz is the largest principal value in size of the electric field gradient at the nucleus, with the atoms at rest and no spin. η is that tensor's asymmetry, from 0 to 1, and near 1 the sign of C_Q means little. Q is 2.85783 for ²H, −25.58 for ¹⁷O, 772 for ¹¹⁵In, 107 for ⁷¹Ga and 122 for ⁶⁷Zn, in mb (Pyykkö, Mol. Phys. 116, 1328, 2018), the last good to 8%. The cores are frozen, so their polarisation is left out. The atoms described are any H, any hydroxyl's O, the nearest metal to any H on metal and, where electrons are trapped, the nearby metal or pair of metals whose spheres gain most s electrons in r²SCAN. Beside an H, those must also match the metals that hold the electrons in our DFT code. If that leaves no O or no metal, the most changed one is added, which is that within 4 Å whose 1s level the defect moves most, up or down. In, Ga and Zn count as bonded to O within 2.65, 2.35 and 2.5 Å, and to H within 2.45, 2.2 and 2.25, and H to O within 1.3.", "film's_making": "The film is modelled by 8 cubic, periodic and stoichiometric cells of 168 atoms, with no surface and no hydrogen of their own. A learned potential cooled each from a melt, at 10 K/ps from 1,900 to 700 K, at no pressure. r²SCAN relaxed the cells to zero pressure, though a cube keeps a shear stress of about 1 GPa, and aged them: it put a vacancy (neutral, and +2) or a proton at each O, or a hydride beside each metal atom, relaxed, undid that and relaxed again, and kept any form that was over 0.04 eV lower with no O–O or metal–metal bond. A wider search can still find lower ones. A sputtered or ALD film isn't made so, and its structure may differ.", "known_errors": "Against PySCF's r²SCAN with all electrons in 11 small molecules, the gradients at In, Ga and Zn were on average 10 to 12% too small with the usual potentials, and 2 to 4% with semicore ones, which free the next s and p shells. With either they were about 4% too small at O, and 3% too large at H. In four cells of amorphous InGaZnO₄, semicore potentials raised In's by 10%, Ga's by 9% and Zn's by 4%. No value here is corrected for that. In five defects' cells with the usual potentials, a cutoff of 600 eV or four k-points moved an element's in r²SCAN by under 1% on average. No larger cell was tried, and no second code has repeated a film.", "lab_check": "Against seven measured couplings of Zn, Ga and O in crystalline oxides and hydroxides, r²SCAN's median miss was 20%, which misses our bar of 15%, LAK's 20% and HSE06's 18%. r²SCAN's were 20 to 26% too small at three Ga, 43% at the one Zn, and up to 17% too large at three O. With semicore potentials, which we tried afterwards, its median miss was 18%. We found none at In or H, or in a film.", "series": "Quadrupole couplings: added H atoms in amorphous Ga–Zn oxide (Ga:Zn = 2:1)", "cell": {"name": "cell 1, site 101", "atoms_with_no_defect": "Ga48 Zn24 O96", "side_Å": 12.83, "film's_density_g/cm³": 5.08}, "charge": "−1", "hydrogen_is": "H on metal", "atoms_within_4_Å_of_the_defect_or_described_below,_by_their_numbers_in_this_cell,_xyz_in_Å": "H 168: 0.00 0.00 0.00; Ga 10: -0.50 -0.97 1.12; Ga 24: -0.34 1.08 -1.80; O 82: 0.27 2.30 -0.58; O 119: -1.81 0.01 -1.93; O 167: 2.30 -1.23 -0.47; O 143: -1.04 0.19 2.50; O 101: -1.71 -2.11 0.32; O 163: 0.88 -2.03 1.71; Ga 36: 2.45 -0.78 1.31; O 142: 1.10 0.21 -2.67; O 105: 1.65 0.60 2.41; Zn 67: -2.97 -0.80 -0.53; Zn 52: 2.79 0.34 -1.53; O 138: -3.07 0.95 0.28; Ga 19: 0.45 2.07 2.45; Ga 14: -2.36 1.34 1.89; O 113: -1.15 2.78 1.85; Zn 59: -1.08 3.54 0.01; Zn 54: 1.77 3.41 -0.35; Ga 12: 1.00 -1.47 -3.48; O 126: 3.84 0.56 0.66; Ga 46: 2.47 -2.92 -1.10; O 85: -1.10 2.43 -2.96", "about_this_form": ["This form came from a search for H on metal, which usually isn't the lowest at this charge: in r²SCAN a hydroxyl beside a metal–metal bond is often lower.", "The film doesn't go back once this defect is undone, so its changes include a lasting rearrangement."], "nuclei": [{"nucleus": "²H of atom 168", "is": "an H on metal", "neighbours_(and_how_many_O_each_metal_has)": "Ga at 1.56 Å (3 O), Ga at 2.13 Å (4 O); nearest O at 2.38 and 2.65 Å", "C_Q_MHz": {"r²SCAN": 0.087, "LAK": 0.091, "HSE06": 0.088}, "η": {"r²SCAN": 0.09, "LAK": 0.09, "HSE06": 0.09}}, {"nucleus": "¹⁷O of atom 138", "is": "the most changed O within 4 Å", "neighbours_(and_how_many_O_each_metal_has)": "Ga at 1.80 Å (4 O), Zn at 1.89 Å (4 O), Zn at 1.93 Å (4 O)", "from_the_defect_Å": 3.23, "in_the_perfect_film": "Ga at 1.82 Å (4 O), Zn at 1.90 Å (4 O), Zn at 1.93 Å (4 O)", "moved_from_there_Å": 0.39, "in_the_perfect_film_in_r²SCAN": {"C_Q_MHz": 4.82, "η": 0.35}, "C_Q_MHz": {"r²SCAN": 5.22, "LAK": 4.93, "HSE06": 5.38}, "η": {"r²SCAN": 0.38, "LAK": 0.41, "HSE06": 0.38}}, {"nucleus": "⁷¹Ga of atom 10", "is": "the nearest metal to an H on metal", "neighbours": "O at 1.83, 1.84 and 1.88 Å; H at 1.56 Å; nearest metal Ga at 2.96 Å", "from_the_defect_Å": 1.56, "in_the_perfect_film": "O at 1.83, 1.85, 1.86 and 1.90 Å; nearest metal Zn at 2.79 Å", "moved_from_there_Å": 1.24, "in_the_perfect_film_in_r²SCAN": {"C_Q_MHz": -10.9, "η": 0.91}, "C_Q_MHz": {"r²SCAN": -13.9, "LAK": -13.8, "HSE06": -14.0}, "η": {"r²SCAN": 0.42, "LAK": 0.43, "HSE06": 0.42}}], "other_atoms_within_4_Å": {"columns": "the atom (and its neighbours), its distance from the defect in Å, C_Q in MHz in the perfect film in r²SCAN, the same here in r²SCAN, LAK and HSE06, and η here in r²SCAN", "rows": ["Ga 24 (4 O and 1 H, was 4 O) 2.13 -19.1 -24.6 -24.9 -25.9 0.67", "O 82 (GaZn2) 2.38 -4.43 5.42 5.12 5.54 0.82", "O 119 (GaZn2) 2.65 5.13 4.49 -4.29 4.63 1.00", "O 167 (Ga2Zn) 2.65 4.90 5.62 5.25 5.77 0.58", "O 143 (Ga2Zn, was Ga3Zn) 2.71 -3.59 2.79 2.70 2.88 0.82", "O 101 (Ga2Zn) 2.74 5.51 -5.19 -4.89 -5.40 0.96", "O 163 (Ga3) 2.80 5.91 5.17 4.80 5.34 0.60", "Ga 36 (5 O) 2.89 -21.3 -23.8 -23.9 -24.7 0.04", "O 142 (Ga2Zn) 2.89 -3.85 -4.20 -4.01 -4.36 0.96", "O 105 (Ga2Zn2) 2.98 4.20 4.26 4.16 4.32 0.92", "Zn 67 (4 O) 3.12 15.9 -17.9 -18.1 -18.5 0.81", "Zn 52 (5 O) 3.20 15.5 -13.0 -13.3 -13.2 0.70", "Ga 19 (4 O, was 5 O) 3.24 -23.7 -24.9 -25.0 -25.8 0.59", "Ga 14 (4 O) 3.31 17.2 16.6 16.7 17.2 0.41", "O 113 (Ga2Zn) 3.53 3.67 3.77 3.55 3.91 0.72", "Zn 59 (4 O) 3.70 -21.8 -23.9 -24.0 -25.0 0.24", "Zn 54 (4 O) 3.86 -25.2 -31.0 -31.4 -32.4 0.54", "Ga 12 (4 O) 3.91 -9.3 9.2 9.2 9.5 0.95", "O 126 (Ga2Zn2) 3.94 -3.52 -3.92 -3.80 -4.06 0.13", "Ga 46 (4 O) 3.98 -6.0 5.6 5.6 5.9 0.52", "O 85 (Ga3) 3.99 5.05 5.05 4.69 5.23 0.36"]}, "run_times": ["r²SCAN ground state, with core levels and field gradients, in VASP, 2 runs (168 to 169 atoms): 550 to 571 s each on 16 vCPUs (AMD EPYC, Intel Xeon).", "LAK ground state, with core levels and field gradients, in VASP (169 atoms): 758 s on 16 vCPUs (AMD EPYC).", "HSE06 ground state, with core levels and field gradients, in VASP (169 atoms): 4,064 s on 16 vCPUs (Intel Xeon)."]}